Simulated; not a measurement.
{"formula": "NaAgTiCl6", "space_group": "P312", "property": "refractive index and optical absorption", "method": {"name": "r²SCAN+rVV10 by independent particles, moved to HSE06's gap, without excitons, local fields, phonons or spin–orbit coupling", "program": "dft", "known_error": "In our tests on 54 crystals with direct gaps over 1.2 eV, it missed the refractive index measured below the gap by 3% on average, while Abbe numbers were about a quarter too high, and absorption near the edge was often only half the measured."}, "notes": ["The onsets share the error of HSE06's gap. In our tests on nine compounds of Cu with an early transition metal, HSE06 was usually too wide, by 0.3 eV on average, and in two such oxides of Ag it was within 0.25.", "Coordinates of k are in the reciprocal axes of the conventional cell.", "The remaining notes are on the crystal's structure and ground state.", "r²SCAN+rVV10 puts Cu's and Ag's filled d levels too high, so such a compound's gap is typically 1 to 2 eV too narrow, and can close."], "values": {"refractive_index_at_long_wavelengths": 2.02, "electronic_permittivity": 4.1, "refractive_index_at_589_nm": 2.3, "refractive_index_at_589_nm_by_polarisation": {"across c": 2.37, "along c": 2.14}, "birefringence_at_long_wavelengths": 0.086, "birefringence_at_589_nm": 0.231, "abbe_number": null, "onset_of_direct_absorption_at_1_per_μm_eV": 2.4, "onset_above_band_gap_eV": 0.1, "onset_of_direct_absorption_at_10_per_μm_eV": 2.42, "direct_absorption_at_589_nm_per_μm": 0, "efficiency_of_an_ideal_solar_cell_0.5_μm_thick_by_direct_absorption_percent": 11.7}, "structure": {"cell": {"a": 6.545, "c": 5.843}, "sites": [["Na", "1a", 0, 0, 0], ["Ag", "1d", "1/3", "2/3", 0.5], ["Ti", "1f", "2/3", "1/3", 0.5], ["Cl", "6l", 0.3744, 0.0401, 0.7344]], "relaxed_in": "r²SCAN+rVV10", "starting_structure": "a calculated one from the Alexandria database"}, "ground_state": {"method": "r²SCAN+rVV10", "program": "dft", "energy_above_hull_meV_per_atom": 31, "magnetic_order": "none"}, "notes_on_the_results": {"notes": ["Every transition is moved up by 1.09 eV, which makes the least direct gap 2.40 eV, as in HSE06. The band gap in HSE06 is 2.30 eV, and without phonons nothing is absorbed between the two.", "The transition across r²SCAN+rVV10's least direct gap, at a point near k = (0, 0, 0.38), is weak: its Kane energy 2|p|²/m is 0.09 eV, as a mean over polarisations (0.14 across c and 0.00 along c). No transition at that point up to 3.0 eV higher has a mean Kane energy of 1 eV. But absorption is strong just above that gap, so the transition across the least direct gap doesn't describe the edge.", "Up to 9 eV, the mean ε₂, smoothed by 0.1 eV, has 6 peaks, of which the lowest in energy and the most prominent are 4.3 at 2.6 eV, 3.0 at 4.4 eV, 3.1 at 6.2 eV and 3.4 at 7.8 eV.", "The mean index rises by 0.3233 from 656 to 486 nm, for an Abbe number of 4.0, which doesn't count, since the crystal absorbs at or near those wavelengths.", "Sunlight (AM1.5G) offers 9.0 mA/cm² above the band gap of 2.30 eV, of which a film 500 nm thick on a mirror, with no reflection at its front, absorbs 6.4 by direct transitions. With only the radiative loss of a perfect absorber with that gap, a film's efficiency would be 11.7%."]}, "run_times": {"this_property": ["HSE06 single point with band energies (9 atoms, 80 k-points, bands at 7 k-points): 49 s on 16 vCPUs (Intel Xeon).", "r²SCAN+rVV10 single point with independent-particle optics (9 atoms, 96 k-points, 87 bands, k·p interpolation between the k-points): 68 s on 4 vCPUs (Intel Xeon).", "r²SCAN+rVV10 single point with independent-particle optics (9 atoms, 96 k-points, 1 k-point for the optics, 19 empty bands): 41 s on 4 vCPUs (Intel Xeon).", "Together these used 20 vCPU-minutes."]}}